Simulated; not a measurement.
{"formula": "BaMnSnF6", "space_group": "P3", "property": "magnetocrystalline anisotropy and orbital moments", "method": {"name": "r²SCAN with spin–orbit coupling, by second variation with a local stand-in for r²SCAN's exchange–correlation kernel in the spins' response", "program": "dft", "known_error": "On insulators with first-row d³ or high-spin d⁵ ions in our tests, it missed the measured anisotropy by up to 0.35 meV per magnetic atom."}, "notes": ["These values belong to the calculated collinear order, which may well not be the real one, and another order would have others.", "The finest k-mesh has 288 points, with 156 empty bands and a smearing of 0.05 eV.", "The anisotropy is for 0 K, and includes the dipolar energy.", "An element's sites are numbered as they come in the structure.", "The remaining notes are on the crystal's structure and ground state.", "In our tests on five chlorides and bromides, the gap in r²SCAN with a U was up to 1.5 eV too narrow. We have tested no fluoride, whose gap may be several eV too narrow.", "r²SCAN+U can choose the wrong magnetic order, or give one to a crystal that really has none."], "caution": "The crystal's structure or ground state is in some doubt; see the notes after the results.", "structure": {"cell": {"a": 6.056, "c": 4.402}, "sites": [["Ba", "1a", 0, 0, 0], ["Mn", "1b", "1/3", "2/3", 0.3502], ["Sn", "1c", "2/3", "1/3", 0.4294], ["F", "3d", 0.0827, 0.7726, 0.5275], ["F", "3d", 0.4547, 0.0252, 0.0979]], "relaxed_in": "r²SCAN+U (U = 1.7 eV on Mn)", "starting_structure": "a calculated one from the Alexandria database"}, "values": {"anisotropy_constant_MJ_per_m3": 0.016, "anisotropy_energy_meV_per_magnetic_atom": 0.014, "easy_axis": "a", "hard_axis": "c", "direction_is_clear_of_the_known_error": false}, "ground_state": {"method": "r²SCAN+U", "program": "dft", "energy_above_hull_meV_per_atom": 53, "magnetic_order": "antiferromagnetic", "kind_of_order_is_decided_in_this_method": false}, "notes_on_the_results": {"notes": ["In the calculated order, spins are opposed in all of the Mn–Mn pairs at 4.40 Å and in 2/3 at 6.06 Å. The real crystal's pattern can be another.", "Spin–orbit coupling is added to the collinear state by second variation. In r²SCAN the spin moments within atomic spheres are Mn ±4.19, F1 ±0.04 μB. This calculation leaves out the U, so its moments and gap differ from the ground state's. Without spin–orbit coupling, and on a rough k-mesh, the gap is about 3.8 eV.", "The easiest direction comes out as a. Spins along [120] cost 0.0138 meV per magnetic atom more, and along c, the hardest, 0.0629. The barrier between the first two is K = 0.0159 MJ/m³. K is less than semilocal functionals usually miss by in an insulator, so which direction is easier isn't settled. The order has less symmetry than the crystal, and this is for the domain whose spins are reversed by the shortest step along [110] and kept by that along a.", "In meV per magnetic atom, the energy along [120] less that along a is made of −0.0002 from spin–orbit coupling in second variation and +0.0140 from the dipolar fields of every atom's moment, an anion's too (without a sample's shape). Half the change in each element's spin–orbit energy is Ba +0.0001, Mn +0.0000, Sn −0.0002, F +0.0000. That splits what two elements cause together equally between them, and would add up to the first part if second order were exact.", "Orbital moments within atomic spheres are all under 0.002 μB.", "The remaining notes are on the crystal's structure and ground state.", "The magnetic order is undecided, since the lowest states are too close to rank with confidence.", "The gap depends on the order: in r²SCAN+U and on the same k-points, another state, with a net moment of 5.0 μB per formula unit, has a gap that is 0.05 eV narrower."]}, "run_times": {"this_property": ["r²SCAN single point with force-theorem magnetic anisotropy, 2 runs (18 atoms, 36 k-points, spin-polarised): 74 s and 3.8 min (288-point k-mesh for the non-self-consistent bands) on 16 vCPUs (AMD EPYC).", "pymatgen, Ewald sums of magnetic dipoles: 2 s on 4 vCPUs (AMD EPYC).", "Together these used 80 vCPU-minutes."]}}